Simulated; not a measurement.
{"formula": "C5H11MnNO6", "space_group": "Cc", "property": "surface energy and band edges", "of": {"face": "(2 0 -1)", "terminations": ["H, with H (out of HO) at 0.67 Å, CH2 (out of C2H2) at 0.94 Å, H at 1.25 Å, CO at 1.65 Å, CH at 1.79 Å, HN (out of H2NO) at 2.00 Å and H at 2.39 Å beneath it as cut", "HO (out of H2NO), with CH at 0.60 Å, O at 0.84 Å, C (out of C2H2) at 0.98 Å, O (out of HO) at 1.26 Å and O at 2.09 Å beneath it as cut"]}, "method": {"name": "r²SCAN+U+rVV10 (U = 1.7 eV on Mn) on a slab", "program": "dft"}, "notes": ["The cut isn't flat, but goes round some atoms.", "The cut breaks 4.6 Mn–O (2.16 to 2.20 Å) bonds per nm², besides 1.5 H···O (1.76 Å) hydrogen bonds, for the two new faces together.", "The slab's two sides differ, so its energy and stress are their means, and any pair of numbers is in the order of the terminations.", "With a U, the d or f electrons at a face may have several states, and no other was sought.", "The slab is bare and stoichiometric. A learned potential (PET-OMat) chose its cut.", "The remaining notes are on the crystal's structure and ground state.", "In our tests on oxides of divalent Mn or Ni, the gap in r²SCAN with a U was mostly too narrow, by up to 1.8 eV.", "r²SCAN+U+rVV10 can choose the wrong magnetic order, or give one to a crystal that really has none."], "caution": "Some of these results are doubtful; see the notes after them.", "values": {"mean_surface_energy_J_per_m2": null, "ionisation_energy_eV": null, "electron_affinity_eV": null}, "structure": {"cell": {"a": 14.338, "b": 8.313, "c": 8.728, "beta": 121.8}, "sites": [["N", "4a", 0.0039, 0.1976, 0.0073], ["H", "4a", 0.0116, 0.3926, 0.8612], ["H", "4a", 0.0631, 0.2072, 0.8339], ["H", "4a", 0.0535, 0.336, 0.5186], ["H", "4a", 0.114, 0.3622, 0.199], ["H", "4a", 0.1129, 0.1676, 0.2863], ["H", "4a", 0.1766, 0.1968, 0.1595], ["H", "4a", 0.2701, 0.0425, 1.0295], ["H", "4a", 0.2964, 0.4369, 0.4468], ["H", "4a", 0.4179, 0.2626, 0.2275], ["H", "4a", 0.4418, 0.2531, 0.5212], ["H", "4a", 0.4914, 0.4265, 0.49], ["Mn", "4a", 0.3025, 0.2514, 0.7679], ["C", "4a", 0.0544, 0.2031, 0.5201], ["C", "4a", 0.1094, 0.2331, 0.1755], ["C", "4a", 0.2655, 0.4752, 0.005], ["C", "4a", 0.3298, 0.0281, 0.514], ["C", "4a", 0.4984, 0.2368, 0.3451], ["O", "4a", 0.1448, 0.1317, 0.6037], ["O", "4a", 0.2515, 0.3331, 0.948], ["O", "4a", 0.2467, 0.4752, 0.622], ["O", "4a", 0.3572, 0.1644, 0.5899], ["O", "4a", 0.3663, 0.03, 0.9237], ["O", "4a", 0.4629, 0.3682, 0.9358]], "relaxed_in": "r²SCAN+U+rVV10 (U = 1.7 eV on Mn)", "starting_structure": "a measured one from the Crystallography Open Database", "slab": {"atoms": 144, "thickness_A": 20.3, "surface_cell": {"a": 8.31, "b": 8.88, "gamma": 62.1}}}, "ground_state": {"method": "r²SCAN+U+rVV10", "program": "dft", "energy_above_hull_meV_per_atom": 120, "magnetic_order": "antiferromagnetic"}, "notes_on_the_results": {"notes": ["As cut, the slab has an electric field inside, from a polar cut or from charge that passes between its sides, and it wasn't relaxed. Another termination of this face needn't have one. Such a field tilts a slab's levels, and makes its energy depend on its thickness. So its figures are unreliable, and none is given as a value.", "The remaining notes are on the crystal's structure and ground state.", "In rougher runs, whose k-points may differ, another magnetic order lies only 2.3 meV per Mn above the one that is given, and has a gap in r²SCAN+U+rVV10 that is about 0.4 eV narrower."], "on_the_method": {"known_error": "None applies, since it gives no value."}}, "run_times": {"this_property": ["The learned potential PET-OMat, first guess at the structure, which DFT may not use (48 atoms): 16 s on 4 vCPUs (AMD EPYC).", "The learned potential PET-OMat, screening and relaxations of candidate slabs, 8 runs: from 12 s (at most 96 atoms) to 18 min (at most 200 atoms, 7 faces) on 16 vCPUs, summing to 65 min.", "r²SCAN+U+rVV10 single point, 20 runs (spin-polarised): from 15 s (48 atoms, 36 k-points) to 28 min (144 atoms, 49 k-points, cell with vacuum) on 16 vCPUs (AMD EPYC), summing to 76 min.", "r²SCAN+U+rVV10 single point with band energies (48 atoms, 16 k-points, bands at 1 k-point, spin-polarised): 14 s on 16 vCPUs (AMD EPYC).", "HSE06 single point with band energies (48 atoms, 16 k-points, bands at 3 k-points, spin-polarised): 75 s on 16 vCPUs (AMD EPYC).", "Together these used 38 vCPU-hours.", "These runs were for 9 cuts of its faces together."]}}